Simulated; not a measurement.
{"formula": "Mo2IrB2", "space_group": "Immm", "property": "Mössbauer parameters", "of": {"nucleus": "193Ir"}, "method": {"name": "r²SCAN", "program": "dft", "known_error": "These runs use's own PAW data, which differ from the ground state's."}, "notes": ["Spin–orbit coupling is left out, which can move the gradients at and beside Ir. In our tests it moved some heavy elements' by next to nothing, and Bi's in Bi₂Se₃ by over half."], "caution": "The crystal's structure or ground state is in some doubt; see the notes after the results.", "values": {"sites": {"Ir": {"isomer_shift_mm_per_s": 0.74, "quadrupole_splitting_mm_per_s": -0.75, "Vzz_1e21_V_per_m2": -4.74, "asymmetry": 0.37, "Vzz_axis": "along b"}}}, "structure": {"cell": {"a": 3.237, "b": 4.729, "c": 7.364}, "sites": [["Mo", "4i", 0, 0, 0.3054], ["Ir", "2b", 0, 0.5, 0.5], ["B", "4g", 0, 0.3112, 0]], "relaxed_in": "r²SCAN", "starting_structure": "a guess, made by putting other elements into another crystal's structure, and relaxing or resizing it with learned potentials"}, "ground_state": {"method": "r²SCAN", "program": "dft", "energy_above_hull_meV_per_atom": 49, "magnetic_order": "none"}, "notes_on_the_results": {"notes": ["The parameters are for atoms at rest. Velocities are for the γ ray of 73 keV. The splitting has the sign of eQVzz, for the ground level's tabulated quadrupole moment Q of +751 mb (Stone, IAEA, INDC(NDS)-0833, 2021).", "By Löwdin's projections in the DFT code, Ir's d orbitals hold 7.77 electrons, and dxy + dx²−y² − (dxz + dyz)/2 − dz² is +0.21, with z along the axis of Vzz. These counts move charge from anions to cations, so they compare only between sites with like neighbours, and to about 0.03 electron. A positive imbalance makes Vzz more positive, but uneven p orbitals, which aren't counted, often outweigh it.", "The isomer shift is against Ir metal, from the density at the nucleus by a straight line that is fitted to the measured shifts of 7 sites. So few sites make the known error itself unsure, and five of them are complex ions, which we calculated in salts of our own choice.", "The remaining notes are on the crystal's structure and ground state.", "Another structure of this formula, a measured one (COD 1510720) in space group Pnnm, lies 6 meV per atom below the crystal."]}, "run_times": {"this_property": ["r²SCAN single point with electric field gradients (5 atoms, 6,912 k-points): 56 s on 4 vCPUs (Intel Xeon).", "r²SCAN single point with electric field gradients on a coarser k-mesh as a check (5 atoms, 3,600 k-points): 27 s on 4 vCPUs (Intel Xeon).", "r²SCAN single point (5 atoms, 1,600 k-points): 14 s on 4 vCPUs (Intel Xeon).", "Together these used 6.5 vCPU-minutes."]}}